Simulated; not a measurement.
{"formula": "C18H17ClO2S", "space_group": "P-1", "property": "refractive index and optical absorption", "method": {"name": "r²SCAN+rVV10 by independent particles, moved to HSE06's gap, without excitons, local fields, phonons or spin–orbit coupling", "program": "dft", "known_error": "In our tests on three crystals of molecules or rare-gas atoms the refractive index was 6 to 9% too high, partly because their relaxed cells are denser than the measured ones."}, "notes": ["Local fields, which are strong in a molecule or a molecular ion, would lower the index most along its bonds, and can halve the birefringence, though they hardly changed a carbonate's.", "The onsets rest on HSE06's gap, which is too narrow in such crystals, and leave out excitons, which lower a real edge and so take back much of that error, or reverse it. In our two tests, that gap lay 0.3 and 0.4 eV above the measured edge of absorption.", "Coordinates of k are in the reciprocal axes of the conventional cell.", "The remaining notes are on the crystal's structure and ground state.", "In a crystal of molecules, the gap in r²SCAN+rVV10 was typically 35 to 45% narrower than by G₀W₀ in our tests."], "values": {"refractive_index_at_long_wavelengths": 1.81, "electronic_permittivity": 3.29, "refractive_index_at_589_nm": 1.87, "refractive_index_at_589_nm_by_polarisation": {"at 42° from c": 1.71, "at 44° from b": 1.87, "at 29° from a": 2.01}, "birefringence_at_long_wavelengths": 0.263, "birefringence_at_589_nm": 0.299, "abbe_number": 20, "onset_of_direct_absorption_at_1_per_μm_eV": 4.09, "onset_above_band_gap_eV": 0.03, "onset_of_direct_absorption_at_10_per_μm_eV": 4.36, "direct_absorption_at_589_nm_per_μm": 0, "efficiency_of_an_ideal_solar_cell_0.5_μm_thick_by_direct_absorption_percent": 0.0}, "structure": {"cell": {"a": 7.288, "b": 7.879, "c": 14.255, "alpha": 105.66, "beta": 97.39, "gamma": 103.64}, "sites": [["C", "2i", 0.0105, 0.0888, 0.3721], ["C", "2i", 0.0082, 0.3281, 0.1109], ["C", "2i", 0.0602, 0.826, 0.8603], ["C", "2i", 0.0489, 0.0506, 0.137], ["C", "2i", 0.089, 0.3547, 0.5586], ["C", "2i", 0.0923, 0.0617, 0.717], ["C", "2i", 0.0983, 0.7653, 0.4765], ["C", "2i", 0.1271, 0.8949, 0.5684], ["C", "2i", 0.1336, 0.5029, 0.6565], ["C", "2i", 0.1819, 0.358, 0.0788], ["C", "2i", 0.1982, 0.2059, 0.4088], ["C", "2i", 0.2209, 0.0747, 0.1036], ["C", "2i", 0.231, 0.3357, 0.5023], ["C", "2i", 0.2541, 0.753, 0.4185], ["C", "2i", 0.2757, 0.1268, 0.7034], ["C", "2i", 0.285, 0.2299, 0.0751], ["C", "2i", 0.3577, 0.1969, 0.3527], ["C", "2i", 0.4431, 0.2807, 0.7635], ["H", "2i", 0.0714, 0.5713, 0.8856], ["H", "2i", 0.0432, 0.5953, 0.6546], ["H", "2i", 0.1028, 0.4455, 0.7165], ["H", "2i", 0.1956, 0.8488, 0.8353], ["H", "2i", 0.2107, 0.7625, 0.3442], ["H", "2i", 0.2353, 0.4794, 0.0575], ["H", "2i", 0.2841, 0.5848, 0.6757], ["H", "2i", 0.2839, 0.6198, 0.4079], ["H", "2i", 0.3026, 0.9759, 0.1015], ["H", "2i", 0.3403, 0.0574, 0.3053], ["H", "2i", 0.3759, 0.4274, 0.5335], ["H", "2i", 0.3616, 0.2843, 0.3044], ["H", "2i", 0.3877, 0.8608, 0.4557], ["H", "2i", 0.4099, 0.3535, 0.8327], ["H", "2i", 0.4306, 0.7664, 0.2197], ["H", "2i", 0.497, 0.2441, 0.4042], ["H", "2i", 0.4822, 0.3767, 0.7215], ["O", "2i", 0.133, 0.7685, 0.1787], ["O", "2i", 0.2997, 0.0267, 0.6147], ["S", "2i", 0.0369, 0.1569, 0.8321], ["Cl", "2i", 0.4998, 0.7376, 0.9675]], "relaxed_in": "r²SCAN+rVV10", "starting_structure": "a measured one from the Crystallography Open Database"}, "ground_state": {"method": "r²SCAN+rVV10", "program": "dft", "energy_above_hull_meV_per_atom": 189, "magnetic_order": "none"}, "notes_on_the_results": {"notes": ["Every transition is moved up by 0.71 eV, which makes the least direct gap 4.08 eV, as in HSE06. The band gap in HSE06 is 4.06 eV, and without phonons nothing is absorbed between the two.", "The transition across r²SCAN+rVV10's least direct gap, at a point near k = (0.22, 0.44, −0.44), is weak: its Kane energy 2|p|²/m is 0.06 eV, as a mean over polarisations. The first transition at that point whose mean Kane energy is 1 eV or more lies 0.31 eV higher.", "Some polarisation reaches 1 per μm at 4.08 eV, and at 4.38 eV all of them do, a spread of 0.30 eV. The first polarisation lies at 48° from a and the last at 20° from b, 78° apart.", "Up to 11 eV, the mean ε₂, smoothed by 0.1 eV, has peaks of 4.2 at 5.2 eV, 4.5 at 5.8 eV and 1.3 at 7.6 eV."]}, "run_times": {"this_property": ["HSE06 single point with band energies (78 atoms, 8 k-points, bands at 8 k-points): 45 s on 32 vCPUs (Intel Xeon).", "r²SCAN+rVV10 single point with independent-particle optics (78 atoms, 24 k-points, 12-point k-mesh for the optics, 298 bands, k·p interpolation between the k-points): 28 s on 16 vCPUs (AMD EPYC).", "r²SCAN+rVV10 single point with independent-particle optics (78 atoms, 24 k-points, 1 k-point for the optics, 108 empty bands): 59 s on 16 vCPUs (Intel Xeon).", "Together these used 47 vCPU-minutes."]}}